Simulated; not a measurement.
{"formula": "BaAgO2", "space_group": "P4/mmm", "property": "Bader charges", "method": {"name": "r²SCAN, with Bader's analysis of the density", "program": "our DFT code", "known_error": "In our tests on over 100 crystals, our DFT code's and VASP's mean charges of an element differed by 0.01 e in the median, and by about 0.3 e at most, in perchlorates, where our DFT code's match a calculation with all the electrons."}, "notes": ["A Bader charge is not an oxidation state: in a salt it's usually smaller, and in an alloy it also counts how the atoms share the space.", "Our own script averages the atoms' charges, and gives any maximum of the density on a bond between two like atoms of a non-metal or metalloid to those atoms.", "Electrons between the atoms, as in an electride, count as an atom's unless the density has a maximum there."], "caution": "The crystal's structure or ground state is in some doubt; see the notes after the results.", "structure": {"cell": {"a": 4.272, "c": 3.67}, "sites": [["Ag", "1a", 0, 0, 0], ["Ba", "1d", 0.5, 0.5, 0.5], ["O", "2f", 0, 0.5, 0]], "relaxed_in": "r²SCAN", "starting_structure": "a calculated one from the Materials Project"}, "values": {"mean_charges_e": {"Ag": 0.79, "Ba": 1.55, "O": -1.17}, "mean_basin_volumes_Å3": {"Ag": 17.9, "Ba": 22.6, "O": 13.3}}, "ground_state": {"method": "r²SCAN", "program": "our DFT code", "energy_above_hull_meV_per_atom": 0, "magnetic_order": "none"}, "notes_on_the_results": {"notes": ["The remaining notes are on the crystal's structure and ground state.", "The crystal's relaxation began in space group C2/m with 8 atoms in the primitive cell, and ended within 0.03 Å of the higher symmetry of space group P4/mmm.", "Learned potentials relaxed some other structures of this formula and put them higher, and DFT didn't calculate them, so one may still be lower.", "By the formula's charges, there are holes on its Ag or its anions, which r²SCAN may spread too far. So the real crystal may have moments or a gap, as most other salts with such holes do in our calculations."]}, "run_times": {"this_property": ["Our DFT code, r²SCAN single point with Bader charges (4 atoms, 3,146 k-points): 13 s on 4 vCPUs (AMD EPYC)."]}}